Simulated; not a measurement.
{"formula": "CaCm2S4", "space_group": "I-42d", "property": "band gap", "method": {"name": "HSE06, without phonons or spin–orbit coupling, but for the values that name the coupling", "program": "dft", "known_error": "We have no test on such magnets, and in our tests on four magnetic dioxides of actinides HSE06 missed the measured gap by 0.3 eV on average."}, "notes": ["That is with the moments along c, and is only an estimate, since a magnet's band edges may be other states in the two methods.", "The remaining notes are on the crystal's structure and ground state.", "Nearly all the compounds of Cm from which the hull is built are copies of like elements' compounds, so a missing competing phase is likelier than usual.", "r²SCAN can choose the wrong magnetic order, or give one to a crystal that really has none."], "values": {"band_gap_eV": 2.89, "gap_type": "direct", "valence_top_at": "Γ", "conduction_bottom_at": "Γ", "least_direct_gap_eV": 2.89, "band_gap_with_spin_orbit_eV": 2.81}, "structure": {"cell": {"a": 8.488, "c": 8.522}, "sites": [["Ca", "4a", 0, 0, 0], ["Cm", "8d", 0.3706, 0.25, 0.125], ["S", "16e", 0.0718, 0.1798, 0.3078]], "relaxed_in": "r²SCAN", "starting_structure": "a guess, made by putting other elements into another crystal's structure, with its cell estimated from like compounds, by learned potentials and a fit to DFT's volumes"}, "ground_state": {"method": "r²SCAN", "program": "dft", "energy_above_hull_meV_per_atom": 18, "band_gap_eV": 2.21, "band_gap_with_spin_orbit_eV": 2.14, "magnetic_order": "antiferromagnetic"}, "notes_on_the_results": {"notes": ["The gap with spin–orbit coupling is HSE06's, less the 0.08 eV that the coupling takes from the gap in r²SCAN on this structure."]}, "run_times": {"this_property": ["HSE06 single point with band energies (14 atoms, 3×3×3 k-mesh, bands at 4 k-points, spin-polarised): 2.7 min on 16 vCPUs (AMD EPYC)."]}}